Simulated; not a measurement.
{"formula": "Ca3Ga4O9", "space_group": "Cmm2", "property": "lattice thermal conductivity", "of": {"temperature_K": 300}, "method": {"name": "the phonons' Boltzmann equation with three-phonon, four-phonon and isotope scattering, and wave-like tunnelling between branches, on forces from r²SCAN", "program": "The DFT code, phono3py 4.13 and FourPhonon 1.3, with our own scripts for the force constants", "known_error": "Our test against measurement left out runs that failed such a check."}, "notes": ["An element's sites are numbered in the order in which the structure lists them.", "Wavevectors q are in the reciprocal axes of the conventional cell.", "The remaining notes are on the crystal's structure and ground state.", "The gap in r²SCAN is typically 20 to 30% too narrow, by our tests."], "caution": "Some of these results are doubtful; see the notes after them.", "structure": {"cell": {"a": 14.346, "b": 16.776, "c": 5.309}, "sites": [["Ca", "2a", 0, 0, 0], ["Ca", "4d", 0.2401, 0, 0.0519], ["Ca", "4e", 0, 0.4022, 0.0957], ["Ca", "8f", 0.1295, 0.2097, 0.0381], ["Ga", "4d", 0.3878, 0, 0.6121], ["Ga", "4e", 0, 0.2624, 0.532], ["Ga", "8f", 0.1088, 0.0941, 0.5148], ["Ga", "8f", 0.2005, 0.3346, 0.5649], ["O", "2b", 0, 0.5, 0.7802], ["O", "4c", 0.25, 0.25, 0.761], ["O", "4d", 0.1021, 0, 0.343], ["O", "4d", 0.3914, 0, 0.2728], ["O", "4e", 0, 0.1543, 0.4038], ["O", "4e", 0, 0.2718, 0.869], ["O", "8f", 0.1006, 0.3048, 0.3645], ["O", "8f", 0.1133, 0.0899, 0.8505], ["O", "8f", 0.1697, 0.4149, 0.7782], ["O", "8f", 0.207, 0.1393, 0.3412]], "relaxed_in": "r²SCAN", "starting_structure": "a measured one from the Crystallography Open Database"}, "values": {"conductivity_W_per_m_K": null}, "ground_state": {"method": "r²SCAN", "program": "dft", "energy_above_hull_meV_per_atom": 0, "magnetic_order": "none"}, "notes_on_the_results": {"notes": ["The conductivity isn't settled, since the mesh of phonons is too coarse for it.", "The solution itself came to 2.19 W/(m K), as a mean over directions. That and the figures below may be far off, and count as no values. The force constants were fitted to the forces in 70 randomly displaced supercells, with Born charges found by perturbation theory with r²SCAN.", "By direction, the solution came to 2.05 W/(m K) along a, 2.20 along b and 2.32 along c.", "The heat capacity is 2.40 MJ/(m³ K). In displacements as large as classical thermal motion's, the cubic forces are 17% of the harmonic ones. The strongest bonds set that figure, which says little of a loosely held atom. Over all the modes, most of which carry little heat, the phonons' widths are on average 3.1% of their frequencies. Four-phonon collisions make 18% of the scattering of those that carry the heat.", "Half of the heat is carried by phonons below 53 cm⁻¹, and nine tenths below 177, in a spectrum that reaches 790. Half is carried by free paths of over 21 nm, in modes that hold 0.38% of the heat capacity. Half is carried by phonons that are faster than 2.9 km/s, and half by those that live longer than 6.2 ps. These medians follow whichever modes still carry the heat, so more scattering can raise them.", "By frequency, in steps of 50 cm⁻¹ from zero, the shares of the heat are 41, 37, 9, 6, 2 and 1%, with 5% above 300. By branch, counted from the lowest at each wavevector, the first 6 carry 17, 30, 12, 2, 7 and 5%, and the other 138 together 26%.", "These are the 8 modes with the largest shares of the heat on this mesh of 90 wavevectors, each with its number of equivalent wavevectors, its frequency, speed and lifetime, and their joint share: branch 2 at q = (0, 1/3, 1/5), ×4, 49 cm⁻¹, 3.4 km/s, 14 ps, 6.5%; branch 2 at q = (1/3, 0, 1/5), ×4, 53 cm⁻¹, 3.9 km/s, 11 ps, 6.5%; branch 3 at q = (0, 1/3, 0), ×2, 40 cm⁻¹, 5.7 km/s, 15 ps, 5.7%; branch 5 at q = (0, 0, 1/5), ×2, 80 cm⁻¹, 5.7 km/s, 6.3 ps, 5.5%; branch 2 at q = (1/3, 1/3, 0), ×4, 33 cm⁻¹, 2.9 km/s, 17 ps, 4.0%; branch 6 at q = (0, 1/3, 1/5), ×4, 84 cm⁻¹, 4.7 km/s, 4.4 ps, 4.0%; branch 3 at q = (1/3, 0, 0), ×2, 51 cm⁻¹, 6.3 km/s, 6.5 ps, 4.0%; branch 2 at q = (0, 1/3, 0), ×2, 21 cm⁻¹, 3.1 km/s, 34 ps, 3.9%. The modes nearest Γ also stand for the longer waves that the mesh misses, so their shares, and those of the lowest frequencies, depend on the mesh. The four-phonon rates are sampled at random, so the lifetime and share of a mode that is scattered mostly that way can be far off.", "It would be 18% higher without four-phonon scattering, the same with one isotope of each element, and the same by relaxation times, which treat every collision as resisting the flow. Tunnelling between modes gives 33% of it, or 0.73 W/(m K), which is left out of the shares of the heat above. Our own correction for the longest sound waves, which phono3py's mesh samples poorly, gives 14% of the conductivity. In grains of 100 nm, whose walls scatter every phonon, it is 1.84 W/(m K), or 84% as much. Of the heat in those grains, tunnelling aside, half is carried below 69 cm⁻¹ and nine tenths below 202, and the lowest three branches carry 52%. With the bulk crystal's tunnelling, the conductivity within such a grain is 1.78 W/(m K) along a, 1.77 along b and 1.98 along c. Tunnelling isn't calculated again for the mean values without four-phonon scattering, with one isotope of each element and in grains, but is held at 0.73 W/(m K).", "By the fitted force constants, the lowest optical mode at Γ is 59 cm⁻¹, with 55% of its kinetic energy on Ca (40% on Ca3 and 11% on Ca4), 25% on Ga (13% on Ga4) and 20% on O; and the lowest mode of the waves that double the cell, at q = (1/2, 1/2, 0), is 41 cm⁻¹, moving the atoms mostly along c, with 49% of its kinetic energy on Ga (23% on Ga3 and 15% on Ga4), 28% on O and 24% on Ca (12% on Ca4).", "A separate calculation of its harmonic spectrum, by frozen waves, found no imaginary mode at its own wavevectors."]}, "run_times": {"this_property": ["Drawing of randomly displaced supercells: 8 s on 4 vCPUs (AMD EPYC).", "r²SCAN single point, 10 runs: from 3 s to 4 s (both of those: 240 atoms, 1 k-point) on one H100 GPU, summing to 36 s.", "r²SCAN single point, 39 runs: from 20 s (144 atoms, 1 k-point) to 4.7 min (240 atoms, 2 k-points) on 4 vCPUs, summing to 65 min.", "r²SCAN single point, 25 runs: from 17 s (192 atoms, 1 k-point) to 2.1 min (240 atoms, 4 k-points) on 16 vCPUs, summing to 16 min.", "r²SCAN DFPT permittivity and Born charges with their ground state (48 atoms, 16 k-points, further k-points of its own for the field's response): 77 s on 16 vCPUs (Intel Xeon).", "phono3py and FourPhonon, phonon Boltzmann transport with three-phonon scattering and randomly sampled four-phonon processes, after a fit of force constants to given forces (48 atoms, 90 three-phonon q-points): 24 min on 16 vCPUs (AMD EPYC).", "Together these used 15 vCPU-hours and 36 s of an H100."]}}